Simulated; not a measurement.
{"formula": "WMoNi2P4", "space_group": "P-6m2", "property": "optical response and colour of a metal", "method": {"name": "r²SCAN", "program": "dft", "known_error": "In our tests on 21 metals, its reflectance near 633 nm missed the measured one by 4 percentage points in the median, but by 19 to 28 in copper, TiN and AuAl₂, and in an earlier test by 38 in VN."}, "notes": ["The spectrum is that of independent particles, without local fields or spin–orbit coupling. The free electrons' damping isn't calculated, but taken as 0.1 eV. The transitions between bands are smeared by 0.1 eV, and their lifetimes, which would smooth peaks and dips, are left out.", "A reflectance is a flat surface's at normal incidence, and the colour is that of its mirror reflection in daylight. They and ε are means over polarisations. The film is free-standing and has that mean ε, and the sunlight is AM1.5G. The sphere is far smaller than the wavelength, and a value for a range is a mean over photon energy. The dip is the lowest clear local minimum from 390 to 750 nm, and its place is only rough.", "The lowest plasmon is taken as the first energy at which ε₁ rises through zero with an ε₂ under 2, or under 5 if that zero is sharp. The strongest peak of energy loss can lie far higher. Over 8 eV ε₁ often grazes zero, so the plasmon can be many eV wide, and another zero could have counted. Its energy hasn't been tested against measurement."], "structure": {"cell": {"a": 3.331, "c": 11.153}, "sites": [["W", "1a", 0, 0, 0], ["Mo", "1b", 0, 0, 0.5], ["Ni", "2g", 0, 0, 0.2505], ["P", "2h", "1/3", "2/3", 0.138], ["P", "2i", "2/3", "1/3", 0.3627]], "relaxed_in": "r²SCAN", "starting_structure": "a calculated one from the Open Quantum Materials Database"}, "values": {"unscreened_plasma_energy_of_free_electrons_eV": 3.43, "least_unscreened_plasma_energy_over_polarisations_eV": 3.36, "polarisation_of_plasmon_and_onset": "none, as they are those of the mean ε", "lowest_plasmon_eV": 22.21, "interband_onset_eV": null, "reflectance_percent": {"450 nm": 50, "550 nm": 47, "633 nm": 47, "650 nm": 47}, "permittivity_at_633_nm": {"ε1": 12, "ε2": 19}, "dip_in_reflectance": {"wavelength_nm": 740, "reflectance_percent": 46}, "interband_ε2": {"0.5 eV": 30, "0.75 eV": 34, "1 eV": 25, "1.25 eV": 20, "1.5 eV": 18, "2 eV": 19, "3 eV": 17, "5 eV": 12}, "colour_CIELAB": {"L*": 75, "a*": 1, "b*": -2, "C*": 2}, "sunlight_absorbed_by_an_opaque_piece_percent": 50, "daylight_through_a_10_nm_film_percent": 23, "width_of_hyperbolic_range_eV": 0.0, "absorption_of_a_small_sphere_in_water_um2_per_um3": {"400 to 700 nm": 10, "700 to 1350 nm": 5.3}, "mean_interband_ε2_from_800_to_2500_nm": 25}, "ground_state": {"method": "r²SCAN", "program": "dft", "energy_above_hull_meV_per_atom": 0, "magnetic_order": "none"}, "notes_on_the_results": {"notes": ["The free electrons' plasma energy is 3.43 eV (3.4 across c and 3.6 along c). The mean ε₁ first rises through zero at 0.56 eV, but with an ε₂ of 37 that is too damped to count as a plasmon. The lowest zero that is sharp, or has little loss, is the plasmon at 22.21 eV.", "Up to 8 eV, the mean ε₂ of the transitions between bands has local peaks of 20 at 2.8 eV and 14 at 5.4 eV. It is already over 1 at 0.3 eV, the lowest energy that is looked at, so no onset is given. A clear window, in which it stays under 1 just above the plasmon, is looked for only where the plasmon lies under 5 eV.", "At 633 nm, depending on the polarisation, it reflects 46% across c and 49% along c, a contrast of 3 points.", "The absorption of a small sphere of it in water has no strong, clear peak between 0.5 and 5 eV, but rises to 31 μm² per μm³ by 5 eV. The sphere's plasmon needs ε₁ near −3.5 and a small ε₂.", "From 6.21 eV to 6.70 eV, ε₁ is negative for one polarisation and positive for another, and that is the widest of several such stretches. But to count as hyperbolic it has to be larger in size than ε₂ in both, and no such range is 0.05 eV wide. Within that stretch it comes nearest at 6.34 eV, where ε is 2.0 + 12i across c and −2.4 + 15i along c."]}, "run_times": {"this_property": ["r²SCAN single point with independent-particle optics (8 atoms, 676 k-points, 54 empty bands): 10 min on 4 vCPUs (AMD EPYC)."]}}